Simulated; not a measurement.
{"series": "The ions of HfH₄₋ₙFₙ, in the gas", "what_changes": "the number of H ligands that F replaces, n", "about": "These values are gathered from the members' own records, and the series may have further members that aren't given here. A pair of members is compared in the methods that have both. The methods disagree on it if two put it in opposite orders, each by more than any stated margin, and it's otherwise too close to tell if one is within that margin. Signs are counted likewise. A percentage is null where the mean size is within the margin. Agreement between methods doesn't show that they're right.", "quantities": [{"quantity": "the vertical ionisation energy, in eV", "methods_and_checks": ["Single points in PySCF, in a triple-zeta basis with diffuse functions (quadruple zeta for CCSD(T)), on ωB97X-D3(BJ) structures, with a shared spin–orbit shift and, unless the value is vertical, zero-point energy. A member may never have been made. The check that follows covers only the members that are marked as within it. On 24 measured vertical ionisation energies of transition metals' compounds (d⁰ and d¹⁰ halides and oxides, metallocenes and two carbonyls), ωB97M-V is off by a mean of 0.22 eV (2.3%), which passes the limit of 5% that was set beforehand, as do its trends."], "members": [{"member": "HfH4", "ωB97M-V": 11.0, "PBE0-D3(BJ)": 10.69, "r²SCAN-D4": 10.56, "B2GP-PLYP-D3(BJ)": 11.01, "CCSD(T)": 11.13}, {"member": "HfH2F2", "ωB97M-V": 11.42, "PBE0-D3(BJ)": 11.16, "r²SCAN-D4": 11.03, "B2GP-PLYP-D3(BJ)": 11.3, "CCSD(T)": 11.41}, {"member": "HfHF3", "ωB97M-V": 12.16, "PBE0-D3(BJ)": 11.89, "r²SCAN-D4": 11.8, "B2GP-PLYP-D3(BJ)": 11.92, "CCSD(T)": 11.99}, {"member": "HfF4", "note": "ωB97M-V is 0.38 eV from CCSD(T) for this value, so the main value is unsure.", "ωB97M-V": 15.04, "PBE0-D3(BJ)": 14.44, "r²SCAN-D4": 13.82, "B2GP-PLYP-D3(BJ)": 14.96, "CCSD(T)": 15.42}], "agreement": {"margin": 0.05, "all methods": {"on_each_member's_sign": {"agree": 4, "disagree": 0}, "on_each_pair's_order": {"agree": 6, "disagree": 0}}, "PBE0-D3(BJ) against ωB97M-V": {"on_each_member's_sign": {"agree": 4, "disagree": 0}, "on_each_pair's_order": {"agree": 6, "disagree": 0}, "mean_difference": -0.36, "mean_absolute_difference_as_percent_of_the_mean_size": 2.9, "mean_absolute_difference_in_changes_between_members_as_percent_of_their_mean_size": 8.2}, "r²SCAN-D4 against ωB97M-V": {"on_each_member's_sign": {"agree": 4, "disagree": 0}, "on_each_pair's_order": {"agree": 6, "disagree": 0}, "mean_difference": -0.602, "mean_absolute_difference_as_percent_of_the_mean_size": 4.9, "mean_absolute_difference_in_changes_between_members_as_percent_of_their_mean_size": 20.5}, "B2GP-PLYP-D3(BJ) against ωB97M-V": {"on_each_member's_sign": {"agree": 4, "disagree": 0}, "on_each_pair's_order": {"agree": 6, "disagree": 0}, "mean_difference": -0.107, "mean_absolute_difference_as_percent_of_the_mean_size": 0.9, "mean_absolute_difference_in_changes_between_members_as_percent_of_their_mean_size": 6.1}, "CCSD(T) against ωB97M-V": {"on_each_member's_sign": {"agree": 4, "disagree": 0}, "on_each_pair's_order": {"agree": 6, "disagree": 0}, "mean_difference": 0.0825, "mean_absolute_difference_as_percent_of_the_mean_size": 1.4, "mean_absolute_difference_in_changes_between_members_as_percent_of_their_mean_size": 13.9}}}, {"quantity": "the adiabatic ionisation energy, in eV", "methods_and_checks": ["Single points in PySCF, in a triple-zeta basis with diffuse functions (quadruple zeta for CCSD(T)), on ωB97X-D3(BJ) structures, with a shared spin–orbit shift and, unless the value is vertical, zero-point energy. A member may never have been made. Each ion has the lowest form that any start reached. Other isomers weren't searched for, and may lie lower. The check that follows covers only the members that are marked as within it. On 23 measured adiabatic ionisation energies of transition metals' compounds (small oxides, carbonyls, Cp compounds and three monofluorides), ωB97M-V is off by a mean of 0.22 eV (2.9%), which passes the limit of 5% that was set beforehand, as do its trends."], "members": [{"member": "HfH4", "note": "HfH4⁺ has 1 new H–H contact at a bonding distance (0.77 Å). So this value isn't comparable with an intact ion's.", "ωB97M-V": 8.96, "PBE0-D3(BJ)": 8.85, "r²SCAN-D4": 8.86, "B2GP-PLYP-D3(BJ)": 8.86, "CCSD(T)": 8.93}, {"member": "HfH2F2", "note": "HfH2F2⁺ has 1 new H–H contact at a bonding distance (0.76 Å). So this value isn't comparable with an intact ion's.", "ωB97M-V": 9.42, "PBE0-D3(BJ)": 9.27, "r²SCAN-D4": 9.2, "B2GP-PLYP-D3(BJ)": 9.27, "CCSD(T)": 9.33}, {"member": "HfHF3", "ωB97M-V": 11.15, "PBE0-D3(BJ)": 10.93, "r²SCAN-D4": 10.92, "B2GP-PLYP-D3(BJ)": 11.0, "CCSD(T)": 11.09}, {"member": "HfF4", "ωB97M-V": 14.04, "PBE0-D3(BJ)": 13.87, "r²SCAN-D4": 13.72, "B2GP-PLYP-D3(BJ)": 14.25, "CCSD(T)": 14.34}], "agreement": {"margin": 0.05, "all methods": {"on_each_member's_sign": {"agree": 4, "disagree": 0}, "on_each_pair's_order": {"agree": 6, "disagree": 0}}, "PBE0-D3(BJ) against ωB97M-V": {"on_each_member's_sign": {"agree": 4, "disagree": 0}, "on_each_pair's_order": {"agree": 6, "disagree": 0}, "mean_difference": -0.163, "mean_absolute_difference_as_percent_of_the_mean_size": 1.5, "mean_absolute_difference_in_changes_between_members_as_percent_of_their_mean_size": 2.1}, "r²SCAN-D4 against ωB97M-V": {"on_each_member's_sign": {"agree": 4, "disagree": 0}, "on_each_pair's_order": {"agree": 6, "disagree": 0}, "mean_difference": -0.218, "mean_absolute_difference_as_percent_of_the_mean_size": 2.0, "mean_absolute_difference_in_changes_between_members_as_percent_of_their_mean_size": 3.9}, "B2GP-PLYP-D3(BJ) against ωB97M-V": {"on_each_member's_sign": {"agree": 4, "disagree": 0}, "on_each_pair's_order": {"agree": 6, "disagree": 0}, "mean_difference": -0.0475, "mean_absolute_difference_as_percent_of_the_mean_size": 1.4, "mean_absolute_difference_in_changes_between_members_as_percent_of_their_mean_size": 6.7}, "CCSD(T) against ωB97M-V": {"on_each_member's_sign": {"agree": 4, "disagree": 0}, "on_each_pair's_order": {"agree": 6, "disagree": 0}, "mean_difference": 0.03, "mean_absolute_difference_as_percent_of_the_mean_size": 1.1, "mean_absolute_difference_in_changes_between_members_as_percent_of_their_mean_size": 7.1}}}, {"quantity": "the adiabatic electron affinity, in eV", "methods_and_checks": ["Single points in PySCF, in a triple-zeta basis with diffuse functions (quadruple zeta for CCSD(T)), on ωB97X-D3(BJ) structures, with a shared spin–orbit shift and, unless the value is vertical, zero-point energy. A member may never have been made. Each ion has the lowest form that any start reached. Other isomers weren't searched for, and may lie lower. The check that follows covers only the members that are marked as within it. On 36 measured adiabatic electron affinities of transition metals' compounds (mostly oxides and carbonyls, with only two halides), ωB97M-V is off by a mean of 0.20 eV (9.8%), which passes the limit of 12% that was set beforehand, as do its trends."], "members": [{"member": "HfH4", "note": "It's within the check.", "ωB97M-V": 0.5, "PBE0-D3(BJ)": 0.51, "r²SCAN-D4": 0.58, "B2GP-PLYP-D3(BJ)": 0.39, "CCSD(T)": 0.47}, {"member": "HfH2F2", "ωB97M-V": 0.31, "PBE0-D3(BJ)": 0.36, "r²SCAN-D4": 0.4, "B2GP-PLYP-D3(BJ)": 0.27, "CCSD(T)": 0.33}, {"member": "HfHF3", "ωB97M-V": 0.21, "PBE0-D3(BJ)": 0.26, "r²SCAN-D4": 0.28, "B2GP-PLYP-D3(BJ)": 0.21, "CCSD(T)": 0.23}, {"member": "HfF4", "ωB97M-V": 0.38, "PBE0-D3(BJ)": 0.41, "r²SCAN-D4": 0.43, "B2GP-PLYP-D3(BJ)": 0.4, "CCSD(T)": 0.41}], "agreement": {"margin": 0.05, "all methods": {"on_each_member's_sign": {"agree": 4, "disagree": 0}, "on_each_pair's_order": {"agree": 4, "disagree": 0, "too_close_to_tell": 2}}, "PBE0-D3(BJ) against ωB97M-V": {"on_each_member's_sign": {"agree": 4, "disagree": 0}, "on_each_pair's_order": {"agree": 5, "disagree": 0, "too_close_to_tell": 1}, "mean_difference": 0.035, "mean_absolute_difference_as_percent_of_the_mean_size": 10.0, "mean_absolute_difference_in_changes_between_members_as_percent_of_their_mean_size": 14.9}, "r²SCAN-D4 against ωB97M-V": {"on_each_member's_sign": {"agree": 4, "disagree": 0}, "on_each_pair's_order": {"agree": 5, "disagree": 0, "too_close_to_tell": 1}, "mean_difference": 0.0725, "mean_absolute_difference_as_percent_of_the_mean_size": 20.7, "mean_absolute_difference_in_changes_between_members_as_percent_of_their_mean_size": 13.8}, "B2GP-PLYP-D3(BJ) against ωB97M-V": {"on_each_member's_sign": {"agree": 4, "disagree": 0}, "on_each_pair's_order": {"agree": 5, "disagree": 0, "too_close_to_tell": 1}, "mean_difference": -0.0325, "mean_absolute_difference_as_percent_of_the_mean_size": 12.1, "mean_absolute_difference_in_changes_between_members_as_percent_of_their_mean_size": 45.7}, "CCSD(T) against ωB97M-V": {"on_each_member's_sign": {"agree": 4, "disagree": 0}, "on_each_pair's_order": {"agree": 6, "disagree": 0}, "mean_difference": 0.01, "mean_absolute_difference_as_percent_of_the_mean_size": 7.1, "mean_absolute_difference_in_changes_between_members_as_percent_of_their_mean_size": 19.1}}}, {"quantity": "the peak of the total cross section for ionisation by electrons, in Å²", "methods_and_checks": ["The binary-encounter-Bethe (BEB) model, on PySCF's Hartree–Fock orbitals with its threshold moved to DFT's ionisation energy, or on G₀W₀'s levels from ωB97X-D3(BJ). Both have core potentials beyond Ne. On 1 measured peak cross section of a transition metal's compound, BEB on Hartree–Fock's levels is off by 0.30 Å² (2.0%), but that is too few to judge."], "members": [{"member": "HfH4", "BEB on Hartree–Fock's levels": 6.94, "BEB on G₀W₀'s levels": 6.92}, {"member": "HfH2F2", "BEB on Hartree–Fock's levels": 6.3, "BEB on G₀W₀'s levels": 7.23}, {"member": "HfHF3", "BEB on Hartree–Fock's levels": 6.45, "BEB on G₀W₀'s levels": 7.66}, {"member": "HfF4", "BEB on Hartree–Fock's levels": 7.08, "BEB on G₀W₀'s levels": 8.18}], "agreement": {"BEB on G₀W₀'s levels against BEB on Hartree–Fock's levels": {"on_each_member's_sign": {"agree": 4, "disagree": 0}, "on_each_pair's_order": {"agree": 4, "disagree": 2}, "mean_difference": 0.805, "mean_absolute_difference_as_percent_of_the_mean_size": 12.2, "mean_absolute_difference_in_changes_between_members_as_percent_of_their_mean_size": 136.4}}}, {"quantity": "the mean static electronic polarisability, in Å³", "methods_and_checks": ["ωB97M-V without its VV10 term, in PySCF, with all electrons in x2c-TZVPPall and diffuse functions. The polarisability is the electronic part alone, from the dipole in small static fields. The check that follows covers only the members that are marked as within it. On 16 measured polarisabilities (of hydrides, halides, three metallocenes and OsO4), ωB97M-V is off by a mean of 0.31 Å³ (3.6%), which passes the limit of 6% that was set beforehand, as do its trends."], "members": [{"member": "HfH4", "ωB97M-V": 7.09}, {"member": "HfH2F2", "ωB97M-V": 6.18}, {"member": "HfHF3", "ωB97M-V": 5.67}, {"member": "HfF4", "ωB97M-V": 5.09}]}]}